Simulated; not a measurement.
{"formula": "BiAs", "space_group": "Fm-3m", "property": "Bader charges", "method": {"name": "r²SCAN+rVV10, with Bader's analysis of the density", "program": "our DFT code", "known_error": "In our tests on over 100 crystals, our DFT code's and VASP's mean charges of an element differed by 0.01 e in the median, and by about 0.3 e at most, in perchlorates, where our DFT code's match a calculation with all the electrons."}, "notes": ["A Bader charge is not an oxidation state: in a salt it's usually smaller, and in an alloy it also counts how the atoms share the space.", "Our own script averages the atoms' charges, and gives any maximum of the density on a bond between two like atoms of a non-metal or metalloid to those atoms.", "Electrons between the atoms, as in an electride, count as an atom's unless the density has a maximum there.", "The values leave out spin–orbit coupling.", "The remaining notes are on the crystal's structure and ground state.", "The ground state's two gaps alone don't show whether spin–orbit coupling has inverted the bands."], "caution": "The crystal's structure or ground state is in some doubt; see the notes after the results.", "structure": {"cell": {"a": 5.962}, "sites": [["Bi", "4a", 0, 0, 0], ["As", "4b", 0.5, 0.5, 0.5]], "relaxed_in": "r²SCAN+rVV10", "starting_structure": "a calculated one from the Alexandria database"}, "values": {"mean_charges_e": {"Bi": 0.7, "As": -0.7}, "mean_basin_volumes_Å3": {"Bi": 26.1, "As": 26.9}}, "ground_state": {"method": "r²SCAN+rVV10", "program": "our DFT code", "energy_above_hull_meV_per_atom": 51, "magnetic_order": "none"}, "notes_on_the_results": {"notes": ["The remaining notes are on the crystal's structure and ground state.", "The crystal lies 51 meV per atom above another structure of this formula, one built by analogy with a form of SbAs, in space group R3m.", "The ground state's bands, in r²SCAN+rVV10, touch or overlap only slightly, and that functional can close a real gap."]}, "run_times": {"this_property": ["Our DFT code, r²SCAN+rVV10 single point with Bader charges (2 atoms, 16×16×16 k-mesh): 6 s on 4 vCPUs (Intel Xeon)."]}}